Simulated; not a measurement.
{"material": "amorphous SiO₂/largely crystalline HfO₂ with an oxide layer of 50% Ce and 50% Mg", "family": "dipole layers between amorphous silica and largely crystalline hafnia", "design": {"dopant": "Ce", "codopant": "Mg", "share": 50}, "added_cations_1e14_per_cm2": {"Ce": 3.63, "Mg": 3.63}, "method": "Learned potentials made this structure. NEP89 quenched the two films, and PET-MAD relaxed them, and then, with every mass set to 25 u, melted the middle of the stack at 5000 K, held it at 3200 K for 4.5 ps, cooled it to 1400 K in 9 ps and then to 100 K, and relaxed it. r²SCAN at 500 eV (PAW, Γ point, dipole correction) then relaxed it for up to 12 steps, towards 0.12 eV/Å. Atoms tagged 0 stayed where the potentials put them, and those tagged 2 moved as one body. The undoped stacks' and crystalline oxides' values were calculated beforehand in the DFT code, with the same PAW files. A threshold shift is the vacuum step of a blank, which is the same stack with a layer of HfO₂, less this stack's.", "check_against_measurements": "This method missed its check: for six elements, differences between mean shifts were 0.32 V off, where 0.25 was allowed and predicting no change gives 0.44. That supports a large change's direction, and not its size. The other quantities are unchecked. No measured shift was compared for Ce.", "limits": "There is no silicon channel, gate metal or fixed charge, and the layer was put at the interface by hand. The potentials have no explicit long-range electrostatics. PET-MAD's energies favour large dipoles more than r²SCAN's do, so it probably exaggerates differences between layers. The slab's free faces can set its gap. The melt's height is fixed by an assumed volume for each oxide, which the added thickness mostly repeats.", "note": "This is one small glass. Its step scatters from glass to glass by 0.6 to 1.2 V, depending on the layer, so only the mean of many is a prediction. A state's shares are as the DFT code divides it among the atoms, and another division would give other shares.", "zero_of_the_shifts": "The blank only adds HfO₂ to HfO₂, which should shift nothing, yet its vacuum step lies 0.26 ± 0.05 V from that of the stack with no layer, for an unknown cause. So the zero of these shifts is unsure by about that much, and those from the blank were mostly more negative than the measured ones.", "threshold_shift_of_all_cells_V": {"mean": -0.422, "standard_error": 0.064, "cells": 125, "mean_from_the_stack_with_no_layer": -0.147}, "r2SCAN": {"vacuum_step_hafnia_less_silica_eV": -0.99, "slab_gap_eV": 1.053, "highest_filled_state_shares": {"O": 0.94, "Si": 0.0, "Hf": 0.05, "Mg": 0.0, "Ce": 0.01}, "lowest_empty_state_shares": {"O": 0.04, "Si": 0.0, "Hf": 0.0, "Mg": 0.0, "Ce": 0.96}, "threshold_shift_V": -0.598, "largest_force_left_eV_per_angstrom": 0.089, "dopants": {"Ce": {"effective_coordination_number": 4.64, "oxygen_bond_angstrom": 2.21, "share_of_its_oxygens_on_Si": 0.57, "share_of_its_oxygens_on_Hf": 0.52}, "Mg": {"effective_coordination_number": 4.32, "oxygen_bond_angstrom": 2.027, "share_of_its_oxygens_on_Si": 0.44, "share_of_its_oxygens_on_Hf": 0.67}}, "Si_O_Si_bridges": 39, "oxygens_on_one_Si": 18, "O_O_bonds": 0}, "structure_from_the_learned_potentials": {"cell_angstrom": [10.5, 10.5, 29.0], "elements": "O Si O O Si O O O O O O O Si Si O O Si Si O O Si O O O O O O Si Si O Si Si O Si Si Si O Si O O O Si Si O O O O O Si Si O O Si Si O O O O O O Si O O O O Si O O O O Si O O O O Hf O O Hf O O O O O O O Hf O O O O O O Hf O O O O Hf O O O Hf Hf O O Hf Hf O O O O O O O O Hf O Hf O Hf Hf O Hf O Hf O Hf O Hf Hf O Hf O O Hf O Hf Hf O O Hf O Hf O Mg O O Mg Ce Mg O O O O O O O Mg Ce Ce Ce O O", "tags": "11101010001001110000010010011111101100010101111100010010000101001011001012222211221111222121212211221211112221111112122212222121211121212221121111111111111111111111", "positions_angstrom": [[2.212, 5.134, 10.327], [10.332, 9.727, 11.508], [0.92, 0.482, 11.318], [10.174, 3.996, 5.457], [5.063, 4.268, 12.097], [6.128, 1.006, 5.934], [5.349, 1.491, 10.155], [4.032, 7.667, 8.558], [0.287, 7.834, 7.772], [8.171, 8.088, 8.122], [3.491, 0.899, 11.906], [9.475, 1.37, 5.848], [5.433, 10.312, 6.829], [3.159, 3.952, 9.739], [10.002, 8.815, 10.108], [6.257, 0.241, 12.151], [9.619, 8.668, 8.522], [2.504, 10.096, 7.09], [2.319, 4.42, 5.835], [2.261, 8.677, 6.288], [0.765, 8.012, 6.228], [6.922, 7.014, 10.181], [1.303, 0.606, 6.717], [10.314, 9.224, 5.617], [6.286, 5.325, 12.09], [5.412, 8.695, 6.511], [7.575, 3.194, 5.758], [2.294, 4.225, 13.204], [4.863, 0.376, 11.213], [4.562, 4.014, 10.571], [7.3, 6.548, 11.699], [7.764, 0.94, 11.656], [10.159, 4.293, 10.102], [4.936, 7.294, 7.254], [8.896, 3.531, 14.932], [2.127, 1.64, 11.386], [6.409, 2.52, 8.061], [6.594, 1.3, 9.122], [6.242, 6.45, 7.701], [2.442, 2.469, 10.001], [8.523, 5.543, 8.68], [4.877, 5.743, 16.646], [10.264, 0.127, 6.502], [7.884, 0.964, 9.997], [1.832, 2.844, 12.47], [2.052, 4.028, 14.823], [9.768, 4.001, 13.67], [7.114, 7.777, 12.727], [9.132, 2.937, 6.165], [0.816, 5.0, 6.089], [6.099, 10.469, 8.312], [2.24, 7.944, 10.517], [6.217, 2.586, 6.436], [9.75, 4.507, 8.554], [1.31, 5.55, 12.986], [9.269, 3.171, 7.769], [0.504, 5.069, 7.687], [4.152, 6.164, 6.377], [0.719, 6.55, 5.524], [4.46, 9.441, 10.545], [3.755, 4.588, 6.608], [3.744, 4.827, 12.884], [2.544, 9.824, 8.682], [3.454, 4.271, 8.172], [0.081, 8.507, 12.543], [7.463, 6.754, 8.694], [7.521, 4.441, 15.17], [8.018, 2.403, 12.155], [3.888, 0.28, 6.688], [4.923, 3.544, 6.109], [3.329, 8.705, 9.606], [9.679, 10.195, 7.964], [4.052, 2.253, 17.904], [2.962, 2.402, 21.523], [0.236, 2.394, 21.718], [4.366, 7.644, 22.014], [2.994, 0.645, 23.474], [8.246, 0.646, 23.475], [10.385, 4.182, 18.094], [1.427, 9.253, 17.606], [0.23, 5.891, 21.722], [8.24, 4.145, 23.489], [1.654, 3.188, 18.085], [3.877, 4.202, 19.776], [3.664, 6.279, 17.54], [0.84, 6.77, 16.329], [9.613, 4.141, 22.014], [2.99, 4.143, 23.484], [0.556, 0.639, 23.533], [1.62, 0.651, 19.391], [2.954, 5.888, 21.526], [9.39, 4.116, 19.818], [8.204, 5.888, 21.528], [7.718, 5.954, 19.4], [8.213, 2.404, 21.528], [0.237, 9.389, 21.715], [6.706, 2.368, 17.633], [4.102, 7.712, 19.92], [1.704, 2.393, 23.106], [8.243, 7.642, 23.479], [1.64, 7.8, 19.592], [5.802, 7.648, 23.543], [0.386, 5.571, 14.865], [0.2, 0.505, 17.99], [9.408, 7.538, 19.863], [6.986, 0.43, 19.324], [4.366, 4.145, 22.013], [6.955, 2.397, 23.11], [5.483, 9.393, 21.722], [6.895, 4.074, 19.621], [9.449, 0.597, 19.881], [9.532, 2.244, 17.947], [6.915, 7.772, 19.204], [1.037, 5.658, 18.748], [6.267, 5.618, 17.596], [0.552, 7.642, 23.538], [2.815, 2.708, 16.256], [5.806, 0.645, 23.536], [9.618, 7.64, 22.011], [5.799, 4.145, 23.542], [8.183, 9.271, 19.467], [4.372, 0.647, 22.01], [2.991, 7.642, 23.481], [6.95, 5.894, 23.114], [5.487, 2.398, 21.721], [8.009, 2.305, 19.326], [5.48, 5.896, 21.727], [2.892, 9.374, 19.331], [2.961, 9.392, 21.525], [2.929, 6.124, 19.401], [0.26, 7.584, 18.109], [8.912, 6.038, 17.693], [1.703, 9.389, 23.106], [4.09, 1.602, 15.332], [8.213, 9.392, 21.526], [2.875, 2.278, 19.486], [0.549, 4.14, 23.54], [9.623, 0.641, 22.008], [6.953, 9.394, 23.108], [4.13, 0.622, 19.899], [5.535, 6.621, 15.448], [1.699, 5.889, 23.11], [9.433, 9.334, 17.865], [7.631, 6.346, 15.979], [9.99, 4.113, 16.077], [2.636, 9.89, 16.104], [3.971, 9.602, 17.61], [9.197, 6.514, 14.653], [5.449, 3.786, 18.306], [5.536, 0.503, 17.682], [8.866, 8.125, 13.6], [8.328, 2.049, 15.041], [4.561, 4.179, 16.291], [3.801, 9.106, 14.717], [5.461, 2.978, 12.974], [6.259, 0.187, 15.624], [8.908, 10.338, 12.074], [1.527, 1.096, 16.424], [9.093, 3.985, 11.81], [5.693, 8.816, 14.434], [0.752, 6.484, 10.964], [6.148, 2.341, 14.878], [8.841, 6.02, 11.721], [7.578, 8.263, 15.362]]}, "structure_after_r2SCAN": {"cell_angstrom": [10.5, 10.5, 29.0], "elements": "O Si O O Si O O O O O O O Si Si O O Si Si O O Si O O O O O O Si Si O Si Si O Si Si Si O Si O O O Si Si O O O O O Si Si O O Si Si O O O O O O Si O O O O Si O O O O Si O O O O Hf O O Hf O O O O O O O Hf O O O O O O Hf O O O O Hf O O O Hf Hf O O Hf Hf O O O O O O O O Hf O Hf O Hf Hf O Hf O Hf O Hf O Hf Hf O Hf O O Hf O Hf Hf O O Hf O Hf O Mg O O Mg Ce Mg O O O O O O O Mg Ce Ce Ce O O", "tags": "11101010001001110000010010011111101100010101111100010010000101001011001012222211221111222121212211221211112221111112122212222121211121212221121111111111111111111111", "positions_angstrom": [[2.25, 5.099, 10.346], [10.381, 9.717, 11.485], [0.968, 0.472, 11.291], [10.174, 3.996, 5.457], [5.169, 4.236, 12.037], [6.128, 1.006, 5.934], [5.356, 1.481, 10.155], [4.032, 7.667, 8.558], [0.287, 7.834, 7.772], [8.171, 8.088, 8.122], [3.528, 0.854, 11.896], [9.475, 1.37, 5.848], [5.433, 10.312, 6.829], [3.205, 3.934, 9.732], [10.029, 8.794, 10.101], [6.309, 0.198, 12.113], [9.619, 8.668, 8.522], [2.504, 10.096, 7.09], [2.319, 4.42, 5.835], [2.261, 8.677, 6.288], [0.765, 8.012, 6.228], [6.951, 7.023, 10.188], [1.303, 0.606, 6.717], [10.314, 9.224, 5.617], [6.423, 5.264, 12.044], [5.412, 8.695, 6.511], [7.575, 3.194, 5.758], [2.426, 4.204, 13.16], [4.903, 0.348, 11.205], [4.633, 4.033, 10.514], [7.393, 6.528, 11.677], [7.803, 0.913, 11.624], [10.191, 4.275, 10.082], [4.936, 7.294, 7.254], [9.037, 3.431, 14.839], [2.189, 1.616, 11.362], [6.409, 2.52, 8.061], [6.594, 1.3, 9.122], [6.242, 6.45, 7.701], [2.512, 2.441, 9.976], [8.523, 5.543, 8.68], [5.064, 5.58, 16.542], [10.264, 0.127, 6.502], [7.897, 0.953, 9.969], [1.938, 2.835, 12.433], [2.193, 3.981, 14.771], [9.885, 3.938, 13.571], [7.221, 7.738, 12.724], [9.132, 2.937, 6.165], [0.816, 5.0, 6.089], [6.099, 10.469, 8.312], [2.249, 7.944, 10.501], [6.217, 2.586, 6.436], [9.75, 4.507, 8.554], [1.433, 5.524, 12.937], [9.269, 3.171, 7.769], [0.504, 5.069, 7.687], [4.152, 6.164, 6.377], [0.719, 6.55, 5.524], [4.49, 9.42, 10.527], [3.755, 4.588, 6.608], [3.873, 4.82, 12.849], [2.544, 9.824, 8.682], [3.454, 4.271, 8.172], [0.144, 8.499, 12.521], [7.463, 6.754, 8.694], [7.68, 4.352, 15.098], [8.056, 2.377, 12.121], [3.888, 0.28, 6.688], [4.923, 3.544, 6.109], [3.342, 8.711, 9.596], [9.679, 10.195, 7.964], [4.246, 2.063, 17.727], [3.218, 2.232, 21.404], [0.493, 2.224, 21.599], [4.623, 7.474, 21.894], [3.251, 0.475, 23.355], [8.502, 0.476, 23.356], [10.596, 4.038, 17.985], [1.656, 9.108, 17.545], [0.486, 5.721, 21.603], [8.496, 3.975, 23.37], [1.857, 3.028, 18.012], [4.133, 4.022, 19.648], [3.834, 6.102, 17.416], [1.02, 6.663, 16.24], [9.869, 3.971, 21.895], [3.246, 3.973, 23.365], [0.812, 0.469, 23.414], [1.878, 0.487, 19.293], [3.21, 5.718, 21.407], [9.628, 3.963, 19.711], [8.46, 5.718, 21.409], [7.949, 5.783, 19.313], [8.469, 2.234, 21.409], [0.493, 9.219, 21.596], [6.912, 2.196, 17.558], [4.345, 7.536, 19.789], [1.96, 2.223, 22.987], [8.499, 7.472, 23.36], [1.884, 7.631, 19.5], [6.058, 7.478, 23.424], [0.509, 5.49, 14.801], [0.422, 0.355, 17.923], [9.649, 7.379, 19.757], [7.247, 0.264, 19.233], [4.622, 3.975, 21.894], [7.211, 2.227, 22.991], [5.739, 9.223, 21.603], [7.127, 3.908, 19.515], [9.714, 0.432, 19.763], [9.748, 2.096, 17.84], [7.16, 7.606, 19.079], [1.263, 5.502, 18.631], [6.44, 5.464, 17.503], [0.808, 7.472, 23.419], [2.968, 2.57, 16.13], [6.062, 0.475, 23.417], [9.874, 7.47, 21.892], [6.055, 3.975, 23.423], [8.42, 9.095, 19.364], [4.628, 0.477, 21.891], [3.247, 7.472, 23.362], [7.206, 5.724, 22.995], [5.744, 2.228, 21.602], [8.244, 2.144, 19.222], [5.736, 5.726, 21.608], [3.138, 9.2, 19.215], [3.217, 9.222, 21.406], [3.154, 5.951, 19.296], [0.49, 7.439, 18.033], [9.109, 5.876, 17.597], [1.959, 9.219, 22.987], [4.173, 1.56, 15.048], [8.469, 9.222, 21.407], [3.119, 2.11, 19.359], [0.805, 3.97, 23.421], [9.879, 0.471, 21.889], [7.209, 9.224, 22.989], [4.397, 0.461, 19.762], [5.702, 6.494, 15.361], [1.955, 5.719, 22.991], [9.664, 9.181, 17.757], [7.787, 6.256, 15.928], [10.156, 3.979, 15.974], [2.815, 9.741, 16.019], [4.212, 9.429, 17.475], [9.331, 6.449, 14.588], [5.67, 3.626, 18.201], [5.76, 0.352, 17.632], [8.957, 8.11, 13.632], [8.464, 1.951, 14.928], [4.773, 4.016, 16.164], [3.85, 8.932, 14.569], [5.544, 2.916, 12.856], [6.316, 0.123, 15.479], [8.958, 10.325, 12.041], [1.722, 0.949, 16.328], [9.13, 3.952, 11.764], [5.772, 8.706, 14.417], [0.791, 6.466, 10.969], [6.259, 2.265, 14.77], [8.944, 6.026, 11.659], [7.699, 8.191, 15.368]]}, "run_times": ["melt and quench of 2 cells with the learned potential PET-MAD, 64 runs (164 atoms): 2,116 to 5,305 s each on 4 vCPUs (AMD EPYC, Intel Xeon).", "r²SCAN relaxation, 128 runs (164 atoms): 418 to 20,547 s each on 16 vCPUs (AMD EPYC, Intel Xeon).", "HSE06 single point, 4 runs (164 atoms): 503 to 865 s each on 16 vCPUs (AMD EPYC, Intel Xeon)."]}